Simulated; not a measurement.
{"formula": "YGeSe", "space_group": "P4/nmm", "property": "Bader charges", "method": {"name": "r²SCAN, with Bader's analysis of the density", "program": "our DFT code", "known_error": "In our tests on over 100 crystals, our DFT code's and VASP's mean charges of an element differed by 0.01 e in the median, and by about 0.3 e at most, in perchlorates, where our DFT code's match a calculation with all the electrons."}, "notes": ["A Bader charge is not an oxidation state: in a salt it's usually smaller, and in an alloy it also counts how the atoms share the space.", "Our own script averages the atoms' charges, and gives any maximum of the density on a bond between two like atoms of a non-metal or metalloid to those atoms.", "Electrons between the atoms, as in an electride, count as an atom's unless the density has a maximum there."], "values": {"mean_charges_e": {"Y": 1.85, "Ge": -0.55, "Se": -1.29}, "mean_basin_volumes_Å3": {"Y": 15.0, "Ge": 24.1, "Se": 28.6}}, "structure": {"origin_choice": 2, "cell": {"a": 3.855, "c": 9.114}, "sites": [["Y", "2c", 0.25, 0.25, 0.2829], ["Ge", "2a", 0.75, 0.25, 0], ["Se", "2c", 0.25, 0.25, 0.6222]], "relaxed_in": "r²SCAN", "starting_structure": "a calculated one from the Alexandria database"}, "ground_state": {"method": "r²SCAN", "program": "our DFT code", "energy_above_hull_meV_per_atom": 109, "magnetic_order": "none"}, "run_times": {"this_property": ["Our DFT code, r²SCAN single point with Bader charges (6 atoms, 648 k-points): 14 s on 4 vCPUs (AMD EPYC)."]}}